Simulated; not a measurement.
{"step": "SiH2Cl2* → SiH2Cl* + Cl*", "face": "Co(0001)", "about": "Part of a network of reactions for the thermal atomic layer deposition of Co on itself. The slab was cut from the crystal at rev-vdW-DF2's lattice (a = 2.478, c = 4.003 Å), and is 6.0 Å thick, with its lowest 50% of atoms held. It's a magnet in rev-vdW-DF2, with up to 1.7 μB on an atom, and the learned potentials that proposed its structures take no spin. In rev-vdW-DF2's tests of this slab with Cl, CO and an adatom, a finer k-mesh than the energies' moved an energy of adsorption by up to 0.02 eV (1.2%), a wider cell (where the site was the same) by 0.01 eV (0.7%), and more held layers by 0.02 eV (0.9%), where the percentages are of those energies' mean size. r²SCAN+rVV10 makes the clean slab a stronger magnet than rev-vdW-DF2 does (1.80 μB an atom against 1.67), and can stand apart on it: counted from CH₄ and H₂, it puts a C atom 0.67 eV higher, against at most 0.13 on the pure metals without spin.", "method": "Plane-wave PAW DFT in our DFT code. rev-vdW-DF2 made the structures and vibrations, from starts that learned potentials proposed, and r²SCAN+rVV10, optB88-vdW and RPBE are single points on those structures. optB88-vdW is close kin to rev-vdW-DF2, so their agreement shows little, and RPBE has no dispersion, so it binds large fragments too weakly. A star marks what is adsorbed. Each fragment is alone in its cell on a clean face, where a film that grows is crowded and rough. Energies are electronic, with no zero-point energy unless they say so. The slab is Co64, with its lowest 32 atoms held, in a cell of 0.85 nm² by 25 Å, with a dipole correction. Its k-mesh is 2×2 shifted for structures and 3×3 shifted for energies, which are extrapolated from a Gaussian smearing of 0.2 eV. Each energy had a search for lower electronic states. rev-vdW-DF2's also tested for a magnet, and the other methods have spin only where it found one. Wavenumbers are with the slab held still, so by the reduced mass the stretch of a bond to one of its atoms is too low, by up to about half where that atom is much the lighter. Reactants and products are each at their lowest found, and apart, from runs that aren't among those timed here. For a metal complex that any cycle doses, a whole silane, H2, O2, O3 and N2O, that is only among the forms in which it lands from the gas. Free molecules and solids were relaxed in rev-vdW-DF2 too, in cells and meshes of their own, and each method has one cutoff for them and the slab. Atoms count as bonded within 1.22 times the sum of their covalent radii plus 0.1 Å, and hollows of different stacking aren't told apart.", "search": "The learned potential PET-MAD began 18 scans and 40 guesses with the bonds half made, and refined the lowest, which it also tried at 24 other places. Another learned potential climbed from 32 copies of the lowest tops. DFT tried 1 of the lowest paths, and a lower one may exist. Moves between sites and conformers are taken to be faster than the step. One calculator jumped between all these structures, which is the likely cause of any warning on its trajectory's energy.", "known_errors": ["Against 15 barriers of small molecules on Ru, Rh, Ir and NiAl, derived from measurements (three are those of functionals that match molecular beams, one of them RPBE), the mean absolute error was 0.41 eV (46% of the mean size) in rev-vdW-DF2, 0.50 (55%) in r²SCAN+rVV10, 0.35 (39%) in optB88-vdW and 0.16 (18%) in RPBE. On average rev-vdW-DF2 put the 7 from the gas 0.56 eV (77%) too low, the 5 splittings on the surface 0.29 eV (31%) too low and the 3 recombinations 0.28 eV (22%) too high. In rev-vdW-DF2, 29 differences between them of over 0.2 eV (0.87 on average) were 58% off, and 86% had the right sign. So rev-vdW-DF2 missed our pass mark (0.2 eV and 25%, with differences under 50% off and 85% right in sign). RPBE met it. Trends between faces are barely tested. No measured case had a halogen, a precursor or a large ligand, or was on Mo or a silicide.", "A random 162 steps were searched again on PET-MAD alone, about three times as hard and from another seed. In rev-vdW-DF2 its top was over 0.1 eV lower (about 14% of a typical barrier) in 24, and that much higher in 11. Only 10 of the lower ones were converged saddles that lead to the products, and those were at most 0.5 eV lower.", "As a test of the program alone, VASP made r²SCAN+rVV10 single points on the same structures for 1099 steps of smaller fragments without spin. Its barriers differed from our DFT code's by a mean 0.004 eV (0.6% of their mean size), and by at most 0.03."], "outcome": "On the lowest proposed path DFT couldn't converge this step's saddle, so the barrier is only an estimate, which may be too high or too low. The top is no stationary point: DFT relaxed it with its reacting coordinates held where PET-MAD's path was highest, and with springs on any other bond within the adsorbate that was about to part. Its distances from the slab were held too, as a first relaxation slid away from that point or was otherwise unsound. ", "in_rev-vdW-DF2": {"apart": {"Cl*": "Cl to 3 Co", "SiH2Cl*": "Si to 3 Co; H to 1 Co (×2)"}, "at_the_top": {"bonds_to_the_slab_Å": "none, and the nearest contact is 3.64 Å", "own_bonds_Å": {"Cl1–Si2": 2.05, "Si2–H3": 1.48, "Si2–H4": 1.48, "Si2–Cl5": 2.06}, "bader_charge_e": -0.03, "bader_charges_e": {"Cl1": -0.76, "Si2": 2.75, "H3": -0.63, "H4": -0.63, "Cl5": -0.76}, "work_function_eV": {"clean": 5.21, "with_it": 4.55}, "moment_of_the_cell_μB": {"clean": 106.89, "with_it": 106.92}, "largest_move_of_a_slab_atom_Å": 0.01, "wavenumbers_cm-1": "35i 6i 9 15 23 32 175 503 554 575 684 832 928 2201 2217", "structure_Å": "Cl1 0.00 0.00 3.44; Si2 0.59 -1.49 4.72; H3 -0.56 -1.84 5.59; H4 1.77 -1.02 5.47; Cl5 1.12 -3.16 3.64"}}, "notes": ["SiH2Cl2* has no energy, as it relaxed to SiHCl* + Cl* + H*."], "doubts": ["Some of these results are doubtful; see the notes after them."], "notes_on_the_results": {"doubts": ["On PET-MAD the molecule broke as it landed in 102 of 112 tries, so it probably also has a faster way to split than this one."]}, "run_times": ["a search for a fragment's poses with the learned potential PET-MAD (69 atoms): 891 s on 16 vCPUs (AMD EPYC).", "a search for a step's saddles with the learned potential PET-MAD (69 atoms): 1,929 s on 16 vCPUs (Intel Xeon).", "rev-vdW-DF2 search for a saddle and its ends in our DFT code, with the learned potential PET-MAD choosing the steps (69 atoms): 713 s on 16 vCPUs (AMD EPYC).", "rev-vdW-DF2 relaxation of a slab in our DFT code (64 atoms): 82 s on 16 vCPUs (Intel Xeon).", "rev-vdW-DF2 single point on a slab in our DFT code, with a search for lower electronic states, 3 runs (64 to 69 atoms): 125 to 431 s each on 16 vCPUs (AMD EPYC, Intel Xeon).", "r²SCAN+rVV10 single point on a slab in our DFT code, with a search for lower electronic states, 2 runs (64 to 69 atoms): 301 to 590 s each on 16 vCPUs (AMD EPYC, Intel Xeon).", "optB88-vdW single point on a slab in our DFT code, with a search for lower electronic states, 2 runs (64 to 69 atoms): 136 to 183 s each on 16 vCPUs (AMD EPYC).", "RPBE single point on a slab in our DFT code, with a search for lower electronic states, 2 runs (64 to 69 atoms): 103 to 159 s each on 16 vCPUs (AMD EPYC).", "searches for saddles and their ends with a learned potential, and not DFT (69 atoms): 5 s on one shared H100.", "rev-vdW-DF2 relaxation of a held top in our DFT code, with the learned potential PET-MAD choosing the steps (69 atoms): 98 s on 16 vCPUs (AMD EPYC).", "rev-vdW-DF2 force constants of an adsorbate by finite differences in our DFT code (69 atoms): 702 s on 16 vCPUs (AMD EPYC)."]}